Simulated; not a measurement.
{"what": "The passage of one K atom through graphene with a single C vacancy.", "series": ["Metals through graphene with a single C vacancy (the metal changes)", "K through openings in graphene (the opening changes)"], "method": "Plane-wave PAW DFT in our DFT code, with a smooth cutoff about 390 eV, Gaussian smearing of 0.05 eV, a dipole correction and a search for lower electronic states at each minimum and top. Structures, and every value that names no other method, are from r²SCAN+rVV10 on a shifted 2×2 k-mesh, at its own lattice constant. The values of HSE06+rVV10, rev-vdW-DF2, RPBE are single points at those structures, and not their own minima or saddles. HSE06's rVV10 has our DFT code's own fitted damping. RPBE has no dispersion. Each value under energies includes the change that r²SCAN+rVV10 gave on a shifted 4×4 k-mesh. The periodic cell is neutral, with one guest, and the sheet free-standing, with no substrate, metal film or field. Energies are static, with no zero-point or thermal terms, and with collinear spin and no spin–orbit coupling.", "search": "The learned potential PET-MAD-S 1.6 proposed the structures: it dropped the atom on up to ten spots of each face (or of one, where they're alike) and put it at 16 random places in the sheet, all within 2.3 Å of the defect's middle, and relaxed 15 ways through, of which 2 had their minima relaxed in DFT. The minima and tops given here were then relaxed in r²SCAN+rVV10, with every atom free and the cell fixed, the tops by a climbing elastic band. The atom was also dropped into the widest channel in r²SCAN+rVV10 itself. The path is the lowest over all those hops, which may be joined through copies by symmetry. Hops that looked far lower than the highest weren't climbed. No path was tried on which the atom stays behind in place of one of the sheet's, so a lower route may exist.", "lab_check": "The barriers are unchecked, as we found no measured one for a metal's passage through a known opening. Against related measurements, mostly on supported sheets or bulk crystals, r²SCAN+rVV10 missed two of our marks. Taking a top under the free atom's energy plus 0.3 eV as passable, it gave 4 of 5 reported outcomes (3 of them inferred with DFT's help), but not the only one that was blocked, Au at bilayer silica. For K on graphene it gave a binding 46% (0.46 eV) stronger, and a height just over 7% lower, than those on graphite, against marks of 25% and 7%. It met our marks on 6 bond lengths in graphene's holes (1.2% off on average; 4 are EXAFS fits of N-doped carbon powders) and on adatoms' sites and magnetism (5 of 6 right, but not Co's site).", "known_errors": "The search can miss a lower path or minimum. A second one, with other random starts and twice the effort, moved 5 of 58 random cases' barriers by over 0.1 eV: one down by 0.4 eV (53%), and four up by 8 to 14%. Another learned potential led DFT to a barrier over 0.1 eV lower in 2 of 27 (by 4 to 5%), and to such a deeper minimum in 1 of 28 (by 7% of its binding). Cells about twice as large moved 10 barriers by 0.05 eV on average (1.5% of their mean, but 45% of the smallest), and their binding energies by up to 7%, though the cases that depend most on the k-mesh weren't among them. In 4 cases VASP, on the same structures, differed by up to 0.02 eV in the barrier (at most 8%) and up to 0.13 eV in the binding energy (29% of that one).", "definitions": "A minimum counts if the guest has pulled none of the sheet's atoms from its place and lies within 3.1 Å of the defect's axis, or else only where no other was found. A landing is the lowest such one that an atom dropped from that side relaxed into, which can lie within the sheet, or at which the proposed paths stopped at over 0.5 Å from the middle on that side, if the way from there has the same top. A barrier is the path's top over that landing, so it leaves out the energy to get away again afterwards. The binding energy is the free atom's and the empty sheet's, less that of the deepest minimum that counts, which needn't lie on the path. A height is over the sheet's middle plane, as that lies about the atom. The solid metal is bcc K.", "empty_sheet": {"cell": "C71", "unstrained_lattice_constant_A": 2.455, "faces_are_alike": true, "widest_straight_channel_radius_to_the_nuclei_A": 1.4, "buckling_A": 0.01, "cell_moment_muB": {"r²SCAN+rVV10": 2.0, "HSE06+rVV10": 2.0, "rev-vdW-DF2": 1.86, "RPBE": 1.96}, "work_function_of_the_upper_face_eV": 4.51, "about": "This is the lowest form that was found from starts near the plain cut. One whose atoms have hopped to other sites could be lower.", "largest_move_as_the_opening_relaxed_A": 0.2}, "free_atom_moment_muB": {"r²SCAN+rVV10": 1.0, "HSE06+rVV10": 1.0, "rev-vdW-DF2": 1.0, "RPBE": 1.0}, "energies": {"barrier_from_above_eV": {"r²SCAN+rVV10": 8.77, "HSE06+rVV10": 9.03, "rev-vdW-DF2": 8.59, "RPBE": 8.76}, "binding_energy_eV": {"r²SCAN+rVV10": 2.53, "HSE06+rVV10": 2.54, "rev-vdW-DF2": 2.36, "RPBE": 2.02}, "top_over_the_free_atom_eV": {"r²SCAN+rVV10": 6.23, "HSE06+rVV10": 6.49, "rev-vdW-DF2": 6.24, "RPBE": 6.75}, "deepest_minimum_over_the_solid_metal_eV": {"r²SCAN+rVV10": -1.61}, "top_over_the_solid_metal_eV": {"r²SCAN+rVV10": 7.15}, "deepest_minimum_over_an_adatom_on_the_perfect_sheet_eV": {"r²SCAN+rVV10": -1.08, "HSE06+rVV10": -1.2, "rev-vdW-DF2": -1.11, "RPBE": -1.13}, "top_over_an_adatom_on_the_perfect_sheet_eV": {"r²SCAN+rVV10": 7.69, "HSE06+rVV10": 7.83, "rev-vdW-DF2": 7.48, "RPBE": 7.63}}, "agreement": {"barrier_from_above": "The 4 functionals span 0.44 eV (5% of r²SCAN+rVV10's value), and agree on the sign.", "binding_energy": "The 4 functionals span 0.52 eV (21% of r²SCAN+rVV10's value), and agree on the sign.", "top_over_the_free_atom": "The 4 functionals span 0.52 eV (8% of r²SCAN+rVV10's value), and agree on the sign."}, "rates": {"about": "log₁₀ of the passages a second of an atom at the upper landing, by Arrhenius's law with an assumed, and not calculated, attempt frequency of 10¹³ per second. It leaves out getting away on the far side, and the atom's leaving by easier ways.", "at_100_C": {"r²SCAN+rVV10": -105.4, "HSE06+rVV10": -109.0, "rev-vdW-DF2": -103.0, "RPBE": -105.3, "spread_in_decades": 5.9}, "at_400_C": {"r²SCAN+rVV10": -52.7, "HSE06+rVV10": -54.6, "rev-vdW-DF2": -51.3, "RPBE": -52.6, "spread_in_decades": 3.3}}, "landing_from_above": {"height_A": 2.45, "nearest_neighbours_A": {"C": [2.79, 2.92, 2.94]}, "guest_hirshfeld_moment_muB": 0.01, "guest_bader_charge_e": 0.9, "largest_move_of_a_sheet_atom_A": 0.3, "cell_moment_muB": {"r²SCAN+rVV10": 1.0, "HSE06+rVV10": 1.0, "rev-vdW-DF2": 1.0, "RPBE": 1.0}, "work_function_of_the_upper_face_eV": 3.0}, "top_of_the_path": {"height_A": 0.15, "nearest_neighbours_A": {"C": [2.1, 2.11, 2.11, 2.49, 2.5, 2.52, 2.53, 2.73, 2.74, 2.77, 2.77]}, "guest_hirshfeld_moment_muB": 0.12, "guest_bader_charge_e": 0.74, "largest_move_of_a_sheet_atom_A": 1.22, "cell_moment_muB": {"r²SCAN+rVV10": 1.0, "HSE06+rVV10": 1.0, "rev-vdW-DF2": 1.0, "RPBE": 1.0}, "work_function_of_the_upper_face_eV": 4.28, "energy_of_bending_the_sheet_alone_eV": 5.49}, "path": {"about": "From above to below, in r²SCAN+rVV10, without the finer mesh. Energies count from the landing from above, and the images' include the smearing's entropy.", "steps": [{"minimum_eV": 0.0, "height_A": 2.45, "nearest_neighbours_A": {"C": [2.79, 2.92, 2.94]}}, {"hop": "climbed", "top_eV": 8.77, "images_height_A": [2.45, 2.51, 2.5, 2.47, 1.67, 0.15, -1.61, -2.35, -2.45], "images_eV": [0.0, 0.01, 0.01, 0.07, 3.94, 8.77, 3.23, 0.45, 0.0], "images_cell_moment_muB": [1.0, 1.0, 1.0, 1.0, 1.0, 1.0, 1.0, 1.0, 1.0]}, {"minimum_eV": 0.0, "height_A": -2.45, "nearest_neighbours_A": {"C": [2.79, 2.92, 2.94]}}], "crosses_this_far_from_the_axis_A": 0.2, "higher_paths_tops_eV": [9.37]}, "structures": {"about": "Cartesian positions in Å, from r²SCAN+rVV10, of the guest and of 24 of the sheet's atoms about its way.", "cell": [[14.728, 0.0, 0.0], [-7.364, 12.755, 0.0], [0.0, 0.0, 14.0]], "empty": ["C 1.19 -0.51 0.00", "C -1.14 1.99 0.00", "C 0.15 1.29 0.00", "C -1.18 3.46 0.00", "C 1.15 -1.98 0.00", "C 2.40 -2.75 0.00", "C 2.46 0.05 0.00", "C 3.68 -0.68 0.00", "C 1.28 2.10 0.00", "C 2.53 1.46 0.00", "C 0.02 4.21 0.00", "C 1.25 3.53 0.00", "C 3.66 -2.09 0.00", "C 3.73 2.15 0.00", "C -3.73 -0.74 0.00", "C -3.72 -2.15 0.00", "C -2.50 -2.86 0.00", "C -2.50 -0.04 0.00", "C -1.37 -0.79 0.00", "C -3.65 2.10 0.00", "C -2.43 1.38 0.00", "C 0.00 -4.21 0.00", "C -1.28 -2.15 0.00", "C -0.02 -2.79 0.00"], "landing_from_above": ["K -0.62 -0.32 2.34", "C 1.15 -0.45 0.00", "C -1.13 1.96 -0.02", "C 0.18 1.22 0.00", "C -1.17 3.44 0.02", "C 1.13 -1.95 -0.02", "C 2.39 -2.73 0.02", "C 2.46 0.07 0.04", "C 3.67 -0.67 0.05", "C 1.29 2.09 0.03", "C 2.54 1.47 0.05", "C 0.02 4.21 0.04", "C 1.25 3.52 0.05", "C 3.65 -2.09 0.04", "C 3.74 2.16 0.06", "C -3.74 -0.74 -0.12", "C -3.73 -2.15 -0.11", "C -2.51 -2.87 -0.12", "C -2.50 -0.04 -0.19", "C -1.38 -0.80 -0.30", "C -3.65 2.10 -0.03", "C -2.43 1.37 -0.08", "C 0.00 -4.21 -0.03", "C -1.28 -2.15 -0.19", "C -0.02 -2.79 -0.08"], "top_of_the_path": ["K 0.01 0.20 0.29", "C 1.66 -0.86 1.06", "C -1.25 2.18 -0.58", "C 0.00 1.77 -1.11", "C -1.25 3.59 -0.42", "C 1.32 -2.18 0.79", "C 2.50 -2.88 0.38", "C 2.52 -0.01 0.34", "C 3.73 -0.72 0.13", "C 1.25 2.18 -0.57", "C 2.42 1.40 -0.13", "C 0.00 4.29 -0.42", "C 1.25 3.59 -0.42", "C 3.71 -2.14 0.18", "C 3.66 2.12 -0.13", "C -3.73 -0.72 0.12", "C -3.71 -2.14 0.18", "C -2.50 -2.88 0.38", "C -2.52 -0.01 0.32", "C -1.66 -0.86 1.04", "C -3.66 2.12 -0.14", "C -2.42 1.41 -0.14", "C 0.00 -4.24 0.46", "C -1.32 -2.18 0.78", "C 0.00 -2.84 0.76"]}, "run_times": ["relaxation with r²SCAN+rVV10 in our DFT code (2 atoms): 4 s on 8 vCPUs (AMD EPYC).", "starting structures, relaxed by the learned potential PET-MAD-S 1.6 (71 atoms): 60 s on 4 vCPUs (AMD EPYC).", "r²SCAN+rVV10 relaxations in our DFT code, with searches for lower electronic states, 19 runs (71 to 72 atoms): 144 to 320 s each on 16 vCPUs (AMD EPYC).", "a search for resting places and paths, by the learned potential PET-MAD-S 1.6 (72 atoms): 761 s on 8 vCPUs (Intel Xeon).", "r²SCAN+rVV10 climbing elastic band in our DFT code, with a search for lower electronic states at its top, 2 runs (72 atoms): 2,738 to 3,112 s each on 16 vCPUs (AMD EPYC).", "single points in our DFT code, with searches for lower electronic states, by r²SCAN+rVV10, rev-vdW-DF2, RPBE, 4 runs (1 to 72 atoms): 30 to 370 s each on 16 vCPUs (AMD EPYC).", "HSE06+rVV10 single point in our DFT code, started from r²SCAN+rVV10's, with searches for lower electronic states, 4 runs (1 to 72 atoms): 16 to 30 s each on one H200.", "single points in our DFT code, with searches for lower electronic states, by r²SCAN+rVV10 (71 atoms): 130 s on 16 vCPUs (AMD EPYC).", "r²SCAN+rVV10 relaxation of the solid metal in our DFT code (1 atoms): 9 s on 8 vCPUs (AMD EPYC)."]}